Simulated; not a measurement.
{"formula": "La2ZnP", "space_group": "Cmcm", "property": "relaxed structure and formation energy", "method": {"name": "r²SCAN+rVV10", "program": "dft"}, "notes": ["A learned potential took the relaxation's first steps, and DFT finished it. No distortion of lower symmetry was looked for, except any that an order of spins or orbitals brings, so the crystal may be unstable against one.", "The hull is built from a list of measured and predicted phases of these elements, in the same method. Most of those were relaxed by a learned potential and then loosely by DFT, which in a few left the potential's cell as it was.", "The states at the Fermi level are averaged over about 0.1 eV.", "A label such as La1 counts that element's sites, in the structure's order.", "The formation energy is relative to double hcp La, hcp Zn and black P (measured enthalpies usually start from red P or else from white P, which lies higher).", "Our list of phases has no other structure of this formula, so none was compared."], "caution": "Some of these results are doubtful; see the notes after them.", "values": {"formation_energy_eV_per_atom": -1.023, "energy_above_hull_meV_per_atom": 47, "cohesive_energy_eV_per_atom": 4.44, "band_gap_eV": 0.0, "states_at_fermi_level_per_eV_per_atom": 0.77, "unenhanced_sommerfeld_coefficient_mJ_per_K2_per_mol_of_atoms": 1.81, "density_g_per_cm3": 5.54, "volume_Å3_per_atom": 28.02, "magnetic_order": "ferromagnetic", "kind_of_order_is_decided_in_this_method": true, "net_moment_μB_per_formula_unit": 0.65, "dimensions_of_bonding": 3, "is_polar": false, "nearest_neighbours_Å": {"Zn–Zn": 2.67, "La–P": 2.92}, "neighbours": {"La1": "1 P at 2.92 Å and 6 Zn (4 at 3.17 and 2 at 3.31 Å)", "La2": "5 P (1 at 2.97 and 4 at 3.01 Å) [LaP₅ square pyramid]", "Zn": "2 Zn at 2.67 Å (108° apart) and 6 La (4 at 3.17 and 2 at 3.31 Å)", "P": "6 La (1 at 2.92, 1 at 2.97 and 4 at 3.01 Å) [PLa₆ octahedron]"}, "lowest_mixture_of_other_formulas": [{"formula": "La6P5", "space_group": "C2/m", "share_of_atoms": 0.55, "formation_energy_eV_per_atom": -1.663, "structure_is_from": "Alexandria"}, {"formula": "LaZn", "space_group": "Pm-3m", "share_of_atoms": 0.3, "formation_energy_eV_per_atom": -0.319, "structure_is_from": "the Materials Project"}, {"formula": "LaZn2", "space_group": "Imma", "share_of_atoms": 0.15, "formation_energy_eV_per_atom": -0.393, "structure_is_from": "the Materials Project"}], "energy_above_that_mixture_meV_per_atom": 47}, "structure": {"cell": {"a": 4.177, "b": 24.83, "c": 4.322}, "sites": [["La", "4c", 0, 0.0718, 0.25], ["La", "4c", 0, 0.309, 0.25], ["Zn", "4c", 0, 0.4683, 0.25], ["P", "4c", 0, 0.1894, 0.25]], "relaxed_in": "r²SCAN+rVV10", "before_relaxation": {"source": "a calculated one from the Alexandria database", "space_group": "Cmcm", "cell": {"a": 4.165, "b": 25.079, "c": 4.329}, "sites": [["La", "4c", 0, 0.0745, 0.25], ["La", "4c", 0, 0.308, 0.25], ["Zn", "4c", 0, 0.4682, 0.25], ["P", "4c", 0, 0.1897, 0.25]]}}, "notes_on_the_results": {"notes": ["Through its 1 P, La1 shares corners with 5 La (La–P–La 91 to 180°). Through its 5 P, La2 shares edges with 8 La, and corners with 9 La (La–P–La 91 to 180°). That count leaves out Zn.", "DFT often gives a metal weak moments that the real one lacks, so this one's may not be real."], "on_the_method": {"known_error": "On compounds with a large volume per atom in our tests, it missed measured formation enthalpies by 0.06 eV per atom and volumes by 1.7% on average. Its competing phases and elements may have used any of our builds. Put on one zero, their energies agreed within 0.13 meV per atom in nine of ten, but about one magnetic run in fifty ended in another state."}}, "run_times": {"relaxation_and_ground_state": ["The learned potential PET-MAD, first guess at the structure, which DFT may not use (8 atoms): 12 s on 4 vCPUs (Intel Xeon).", "r²SCAN+rVV10 single point, 2 runs (8 atoms): 10 s (200 k-points, light settings) and 19 s (60 k-points, spin-polarised) on 4 vCPUs (AMD EPYC).", "r²SCAN+rVV10 single point, 10 runs: from 11 s (8 atoms, 200 k-points, spin-polarised, light settings) to 44 s (16 atoms, 100 k-points, spin-polarised, light settings) on 16 vCPUs (AMD EPYC), summing to 3.8 min.", "r²SCAN+rVV10 relaxation, 3 runs (8 atoms): from 14 s (243 k-points, 4 steps) to 21 s (243 k-points, spin-polarised, 5 steps) on 16 vCPUs (AMD EPYC), summing to 53 s.", "r²SCAN+rVV10 single point with band energies (8 atoms, 480 k-points, bands at 179 k-points, spin-polarised): 24 s on 16 vCPUs (AMD EPYC).", "Together these used 83 vCPU-minutes."]}}